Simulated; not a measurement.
{"formula": "C5H5NICl", "space_group": "P-1", "property": "band gap", "method": {"name": "HSE06, without phonons or spin–orbit coupling, but for the values that name the coupling", "program": "dft", "known_error": ""}, "notes": ["HSE06's band edges were sought on its k-mesh, at points where the ground state's bands lie at or near their edges, and where its own levels pointed to a narrower gap. So a place that symmetry doesn't fix is usually taken from those bands, and is only rough.", "The change that spin–orbit coupling makes to the gap is from HSE06 made self-consistent with it.", "Coordinates of k are in the reciprocal axes of the conventional cell."], "structure": {"cell": {"a": 5.036, "b": 8.368, "c": 8.947, "alpha": 78.2, "beta": 75.96, "gamma": 89.8}, "sites": [["C", "2i", 0.0272, 0.1249, 0.226], ["C", "2i", 0.032, 0.4331, 0.2919], ["C", "2i", 0.1143, 0.596, 0.8121], ["C", "2i", 0.1115, 0.7506, 0.8474], ["C", "2i", 0.1673, 0.1613, 0.33], ["H", "2i", -0.0275, 0.9971, 0.7971], ["H", "2i", 0.0456, 0.551, 0.3225], ["H", "2i", 0.2287, 0.4989, 0.8628], ["H", "2i", 0.2831, 0.0725, 0.3911], ["H", "2i", 0.2774, 0.3319, 0.4386], ["N", "2i", 0.1712, 0.313, 0.3571], ["I", "2i", 0.4918, 0.2415, 0.6597], ["Cl", "2i", 0.2776, 0.7852, 0.9848]], "relaxed_in": "r²SCAN+rVV10", "starting_structure": "a measured one from the Crystallography Open Database"}, "values": {"band_gap_eV": 2.92, "gap_type": "indirect, but nearly direct", "valence_top_at": "near k = (0.19, 0.32, −0.22)", "conduction_bottom_at": "zone-boundary point k = (0, 0.5, 0.5)", "least_direct_gap_eV": 2.95, "least_direct_gap_at": "zone-boundary point k = (0, 0.5, 0.5)", "band_gap_with_spin_orbit_eV": 2.68, "least_direct_gap_with_spin_orbit_eV": 2.7}, "ground_state": {"method": "r²SCAN+rVV10", "program": "dft", "energy_above_hull_meV_per_atom": 245, "band_gap_eV": 2.22, "band_gap_with_spin_orbit_eV": 2.0, "magnetic_order": "none"}, "notes_on_the_results": {"notes": ["The remaining notes are on the crystal's structure and ground state.", "Its volume ends 7% smaller than in the measured structure from which it began. The calculation leaves out thermal and zero-point expansion."]}, "run_times": {"this_property": ["HSE06 single point with band energies (26 atoms, 36 k-points, bands at 6 k-points): 20 s on 32 vCPUs (Intel Xeon).", "HSE06 single point with band energies (26 atoms, 12 k-points, bands at 3 k-points): 26 s on 16 vCPUs (Intel Xeon).", "HSE06+SOC single point with band energies (26 atoms, 12 k-points, bands at 3 k-points): 63 s on 16 vCPUs (AMD EPYC).", "Together these used 34 vCPU-minutes."]}}